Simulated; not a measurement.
{"formula": "BaCrF4", "space_group": "I4/mcm", "property": "surface energy and band edges", "of": {"face": "(1 0 1)", "terminations": ["F, with Ba at 0.20 Å beneath it as cut", "F, with Cr at 0.23 Å beneath it as cut"]}, "method": {"name": "r²SCAN+U (U = 1 eV on Cr) on a slab, with HSE06 for the band edges that are marked so", "program": "dft", "known_error": "Magnets with a gap are untested, and on ten faces of other crystals ionisation energies were on average 0.8 eV too low in r²SCAN and 0.4 eV off in HSE06, and up to 1.7 and 1.1 too low. No slab in those tests had a U."}, "notes": ["The slab was started in the crystal's magnetic order, and no other was tried at the face.", "The band edges are the crystal's own, and leave out the face's states in the gap, which either side may hold.", "The moments are sizes, for each element's outermost atoms, however deep those lie. Each is within a sphere whose radius is about 0.4 of its atom's shortest bond, so a change in that bond at the face changes the value by that alone.", "The cut breaks 10.4 Ba–F (2.66 Å) and 2.6 Cr–F (1.96 Å) bonds per nm², for the two new faces together.", "The slab's two sides differ, so its energy and stress are their means, and any pair of numbers is in the order of the terminations.", "The slab is bare and stoichiometric. A learned potential (PET-OMat) chose its cut and starting positions, from which r²SCAN+U relaxed it, with its middle held. A reconstruction may have been missed.", "The remaining notes are on the crystal's structure and ground state.", "In our tests on five chlorides and bromides, the gap in r²SCAN with a U was up to 1.5 eV too narrow. We have tested no fluoride, whose gap may be several eV too narrow.", "r²SCAN+U can choose the wrong magnetic order, or give one to a crystal that really has none."], "caution": "Some of these results are doubtful; see the notes after them.", "structure": {"cell": {"a": 6.016, "c": 11.216}, "sites": [["Ba", "4a", 0, 0, 0.25], ["Cr", "4d", 0, 0.5, 0], ["F", "16l", 0.1654, 0.6654, 0.122]], "relaxed_in": "r²SCAN+U (U = 1 eV on Cr)", "starting_structure": "a guess, made by putting other elements into another crystal's structure, and relaxing or resizing it with learned potentials", "slab": {"atoms": 36, "thickness_A": 15.9, "surface_cell": {"a": 6.02, "b": 7.04, "gamma": 115.3}}}, "values": {"mean_surface_energy_J_per_m2": 0.53, "ionisation_energy_eV": [3.56, 5.3], "electron_affinity_eV": [0.37, 2.11], "ionisation_energy_hse06_eV": [4.35, 6.03], "electron_affinity_hse06_eV": [0.07, 1.76], "filled_surface_states_above_valence_top_eV": 0.2, "mean_tensile_surface_stress_averaged_over_directions_N_per_m": 0.4, "outer_atoms_move_out_from_slab_middle_A": [{"F": -0.05}, {"F": -0.01}], "moment_within_spheres_of_topmost_atoms_μB": [{"Cr": 3.03}, {"Cr": 2.97}], "their_moment_within_spheres_in_the_crystal_μB": [{"Cr": 3.04}, {"Cr": 3.04}]}, "ground_state": {"method": "r²SCAN+U", "program": "dft", "energy_above_hull_meV_per_atom": 50, "magnetic_order": "ferromagnetic", "kind_of_order_is_decided_in_this_method": false}, "notes_on_the_results": {"notes": ["Relaxing forms new Cr–F bonds of 2.06 Å in place of severed ones.", "It moves F atoms by up to 1.7 Å, so the values are of a face that has rearranged, and may no longer end as it was cut.", "In HSE06 the crystal and the slab may have their open shells in different states, so its band edges are less sure.", "In the slab's middle, the orbitals that have a U started from the crystal's own filling. Near its faces they went on from a thinner slab's, which had started from that too. The free atoms were slightly shaken. Some or all of the outer Cr ions ended in another filling than the crystal's. The outer ions' other fillings weren't searched, and one may lie lower.", "Another cut of this face gives 0.59 J/m².", "The remaining notes are on the crystal's structure and ground state.", "The lowest calculated mixture of competing phases rests on the fitted energy of Cr, with which that metal's compounds are usually off by 0.1 eV for each of its atoms, and seldom by over 0.3. Alloys and other metal-rich compounds of Cr are left out in r²SCAN+U, and one of them might lower the mixture.", "The magnetic order is undecided, since the lowest states are too close to rank with confidence.", "The gap depends on the order: in r²SCAN+U and on the same k-points, another state, with opposed spins and no net moment, has a gap that is 0.21 eV wider."]}, "run_times": {"this_property": ["The learned potential PET-OMat, first guess at the structure, which DFT may not use (12 atoms): 9 s on 4 vCPUs (AMD EPYC).", "The learned potential PET-OMat, screening and relaxations of candidate slabs, 3 runs (at most 96 atoms): from 48 s (1 face) to 7.2 min (12 faces) on 16 vCPUs (AMD EPYC), summing to 9.3 min.", "r²SCAN+U relaxation in a fixed cell, 12 runs (spin-polarised): from 24 s (12 atoms, 60 k-points, 4 steps) to 6.7 min (72 atoms, 6 k-points, cell with vacuum, 6 steps) on 16 vCPUs (Intel Xeon), summing to 21 min.", "r²SCAN+U single point, 5 runs (spin-polarised): from 21 s (12 atoms, 64 k-points) to 60 s (24 atoms, 4 k-points, cell with vacuum) on 4 vCPUs (Intel Xeon), summing to 3.4 min.", "r²SCAN+U single point, 12 runs (spin-polarised): from 20 s (24 atoms, 30 k-points) to 3.4 min (72 atoms, 8 k-points, cell with vacuum) on 16 vCPUs, summing to 15 min.", "r²SCAN+U single point with band energies, 4 runs (spin-polarised, cell with vacuum): from 3.5 min (36 atoms, 16 k-points, bands at 20 k-points) to 6.2 min (72 atoms, 6 k-points, bands at 17 k-points) on 16 vCPUs (Intel Xeon), summing to 19 min.", "r²SCAN+U single point with band energies, 2 runs (12 atoms, bands at 1 k-point, spin-polarised): 13 s (3×3×3 k-mesh) and 15 s (32 k-points) on 4 vCPUs (Intel Xeon).", "HSE06 single point with band energies (12 atoms, 3×3×3 k-mesh, bands at 3 k-points, spin-polarised): 22 s on 16 vCPUs (Intel Xeon).", "HSE06 single point, 4 runs (4 k-points, spin-polarised, cell with vacuum): from 10 min (24 atoms) to 2.2 h (48 atoms) on 16 vCPUs (Intel Xeon), summing to 4.0 h.", "Together these used 81 vCPU-hours.", "These runs were for 4 cuts of its faces together."]}}